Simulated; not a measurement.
{"title": "Ir dissolved in Re", "series": ["Guests in Re, on the host's site", "Ir in elemental metals, on the host's site"], "method": "Plane-wave PAW DFT in our DFT code, in a neutral periodic cell of the ideal crystal, of fixed size, at 0 K, with no zero-point energy or spin–orbit coupling. The learned potential PET-OMat-S 1.0 proposed starting structures, and gives none of the values. r²SCAN relaxed them with quicker settings: a 2×2×2 k-mesh, a smearing of 0.2 eV, coarser grids, larger cores for a host's late metals, and plane waves that fade out around 390 eV. r²SCAN's energies are single points at those structures, on a 6×6×5 mesh (interpolated from a coarser one) with that cutoff at 570 eV and a search for lower electronic and magnetic states, and are extrapolated from a smearing of 0.1 eV to none. PBEsol, RPBE and optB86b-vdW gave single points on the coarse mesh, with spin only where r²SCAN has moments and with those structures stretched to each one's own lattice, and take r²SCAN's correction for the mesh.", "definitions": "A solution energy is that of putting one guest atom in the crystal, and is positive where that costs energy. The guest comes from face-centred cubic Ir. A removed host atom joins the host. A relaxation volume is by how much the defect would swell the crystal at a fixed shape (which the bulk modulus also assumes), from the cell's pressure. The strain energy is roughly what that swelling would take off the solution energy, and hasn't been taken off. A route's highest saddle includes the making of any vacancy, and so is its activation energy in equilibrium, along its easiest direction. Routes and sites that aren't listed aren't compared, and may be lower.", "known_errors": "These solution energies haven't been checked against measurements. In metals, solutes' activation energies by vacancies were on average 6% off the measured ones, and their differences 74%. That misses our mark for the differences. In tests, a final mesh 1.6 times as dense moved 9 solution energies by 0.03 eV on average (0.9% of their size, and 0.06 eV at most). Cells of twice the size moved 15 solution energies by 0.05 eV on average (1.4% of their size, and 0.19 eV at most). VASP in our DFT code's place moved 9 solution energies by 0.01 eV on average (0.3% of their size, and 0.03 eV at most).", "host": {"name": "Re", "structure": "hexagonal close-packed", "space_group": "P6_3/mmc (194)", "r²SCAN lattice constants, Å": [2.759, 2.759, 4.46], "r²SCAN bulk modulus, GPa": 387, "supercell": "96 sites, at least 11.04 Å from their images"}, "sites": {"on the Re site": {"solution energy, eV": {"r²SCAN": -0.89, "PBEsol": -0.81, "RPBE": -0.79, "optB86b-vdW": -0.78}, "agreement": "r²SCAN, PBEsol, RPBE and optB86b-vdW put it from -0.89 to -0.78 eV, a spread of 12% of r²SCAN's value.", "in r²SCAN": {"guest's nearest atoms' distances, Å": {"Re": [2.73, 2.73, 2.73, 2.73, 2.73, 2.73, 2.75, 2.75, 2.75, 2.75, 2.75, 2.75]}, "guest's Bader charge, e": -0.79, "guest's Bader volume, Å³": 16.0, "guest's moment, μB": 0.0, "relaxation volume, Å³": -0.9, "those distances in the perfect crystal, Å": {"Re": [2.74, 2.74, 2.74, 2.74, 2.74, 2.74, 2.76, 2.76, 2.76, 2.76, 2.76, 2.76]}, "guest's distance from the site, Å": 0.0, "largest move of a host atom, Å": 0.03, "strain energy of the fixed cell, eV": 0.0, "atoms around the guest (x y z from it, Å)": "Re 0.00 1.59 -2.21; Re -1.37 -0.80 -2.21; Re -1.37 -0.80 2.22; Re 0.00 1.59 2.22; Re 1.38 -0.80 -2.21; Re 1.38 -0.80 2.22; Re -1.39 -2.38 0.00; Re -2.75 -0.01 0.00; Re -1.37 2.39 0.00; Re 1.37 2.39 0.00; Re 2.75 -0.01 0.00; Re 1.39 -2.38 0.00"}}}, "compared": {"each route's highest saddle over the guest on its lowest site, eV": {"by vacancies": {"r²SCAN": 5.67, "PBEsol": 5.94, "RPBE": 5.35, "optB86b-vdW": 5.63}}}, "run_times": ["r²SCAN relaxation of the perfect supercell, in our DFT code (96 atoms): 49 s on 16 vCPUs (AMD EPYC).", "r²SCAN single points at the full cutoff, on the fine mesh with a search for lower electronic states, and on the coarse mesh, in our DFT code, 2 runs (96 atoms): 36 to 40 s each on one H100.", "single points in PBEsol, RPBE, optB86b-vdW, in our DFT code, 2 runs (96 atoms): 10 to 15 s each on one H100.", "relaxations of a reference crystal or molecule in each functional, in our DFT code, 4 runs (1 to 2 atoms): 8 to 21 s each on 8 vCPUs (AMD EPYC).", "a search for single sites' forms with the learned potential PET-OMat-S 1.0, which only proposes structures (96 atoms): 43 s on 4 vCPUs (AMD EPYC).", "r²SCAN relaxations of one site, in our DFT code (96 atoms): 198 s on 8 vCPUs (AMD EPYC 9755)."]}